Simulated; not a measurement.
{"material": "WNi₄ on ZnS(110)", "family": "metallic compounds on III–V and II–VI semiconductors", "design": {"semiconductor": "ZnS", "face": "(110)", "contact": "WNi4"}, "name": "WNi₄ on ZnS(110)", "semiconductor": "ZnS", "semiconductor_face": "(110)", "contact": "WNi4", "contact_structure": "relaxed from COD 1523560", "contact_space_group": "I4/m", "spin": "none, so any magnetic order is left out", "terminating_element": null, "segregated_element": null, "method": "Periodic cells of alternating semiconductor and contact, each with two interfaces and its own orientation of the contact, which takes the strain. The learned potential PET-MAD chose each cell's endings and arrangement. Our DFT code then relaxed all but the semiconductor's middle in r²SCAN (PAW, 480 eV). A barrier joins r²SCAN's Fermi level to the bulk's HSE06 band edges through the electrostatic potential in that middle, with spin–orbit coupling in the valence edge. It and the interface energy are means of the cell's two interfaces. The interface energy is against the bulk semiconductor and the strained contact, whose strain energy is the learned potential's, at the chemical potentials given, and against the pure element for any added atoms. A relaxation has settled once its forces are under 0.12 eV/Å and the next step promises under 0.03 eV, or once they are under 0.35 eV/Å and two steps have gained under 0.03 eV.", "check_against_measurements": {"summary": "This method failed its comparison with measurements on such contacts. Against 47 published barriers of cleanly laid contacts on III–V crystals, nearly all pure metals and two on an antimony-covered face, it was 0.30 eV off (root mean square), and 0.19 eV too low on average. The difference between two contacts on one crystal was 0.22 eV off, which is worse than the 0.17 eV of predicting none, though the difference between two semiconductors under one metal did beat that. These compounds, the ordered alloys and interface energies are unchecked. So these values are this method's, and aren't known to be a real contact's.", "properties": {}}, "notes": ["every interface is clean and at 0 K; the search lets the outer 3 to 4 Å of each crystal mix, which for a reactive metal can take up most or all of the contact, as that may be only 11 Å thick", "the search is short and can miss the lowest arrangement, and the barriers have no image lowering or band bending", "the k-mesh is shifted to leave out the zone's centre, so states at a band's very edge aren't sampled; a negative barrier means that the Fermi level lies in the band, and its size is rough", "VASP supplied the band edges' small steps from the k-mesh to the true extrema, and the spin–orbit shift", "the comparison with measurements above has no II–VI crystal; in a separate one, electron barriers on ZnS, ZnTe and CdTe were nearly 0.4 eV too low"], "caution": "Some of these results are doubtful; see the notes after them.", "electron_barrier_eV": 1.35, "hole_barrier_eV": 2.01, "hse06_band_gap_eV": 3.36, "interface_energy_J_per_m2": 1.4, "values_are": "means over the cells", "cells_without_a_result": 0, "barrier_standard_error_eV": 0.09, "barrier_standard_error_is": "from the difference between a cell's two interfaces", "chemical_potentials_against_the_elements_eV": {"Zn": -0.98, "S": -0.98, "W": -0.15, "Ni": -0.04}, "cells": [{"contact_face": "(121)", "contact_strains_percent": [0.6, -1.3], "area_angstrom2": 82.1, "formula": "Ni85S61W21Zn56", "electron_barrier_eV": 1.44, "hole_barrier_eV": 1.92, "interface_energy_J_per_m2": 1.46, "rough_electron_barriers_at_the_semiconductors_upper_and_lower_faces_from_the_field_in_its_middle_eV": [1.33, 1.55], "k_mesh": [4, 2, 1], "largest_force_eV_per_angstrom": 0.044, "relaxation_settled": true, "thickest_mixed_layer_angstrom": 0.3, "contact_atoms": 106, "contact_atoms_over_3.6_angstrom_from_the_semiconductors": 75, "structure_from_the_learned_potential": {"lattice_angstrom": [[3.81, 5.388, 0.0], [-11.43, 5.388, 0.0], [3.085, -3.173, 42.982]], "species": ["W", "W", "Ni", "Ni", "Ni", "Ni", "Ni", "W", "Ni", "Ni", "Ni", "Ni", "Ni", "Ni", "Ni", "Ni", "Ni", "W", "Ni", "Ni", "Ni", "Ni", "Ni", "Ni", "Ni", "Ni", "Ni", "Ni", "W", "W", "S", "S", "S", "S", "S", "Zn", "Zn", "S", "Zn", "S", "S", "Zn", "Zn", "Zn", "S", "S", "S", "S", "S", "Zn", "Zn", "Zn", "Zn", "Zn", "Zn", "Zn", "Zn", "S", "S", "S", "S", "S", "S", "S", "S", "Zn", "Zn", "Zn", "Zn", "S", "S", "S", "S", "Zn", "Zn", "Zn", "Zn", "S", "S", "S", "S", "Zn", "Zn", "Zn", "Zn", "S", "S", "S", "S", "Zn", "Zn", "Zn", "Zn", "S", "S", "S", "S", "Zn", "Zn", "Zn", "Zn", "S", "S", "S", "S", "Zn", "Zn", "Zn", "Zn", "S", "S", "S", "S", "Zn", "Zn", "Zn", "Zn", "S", "S", "S", "S", "Zn", "Zn", "Zn", "Zn", "Zn", "Zn", "Zn", "S", "Zn", "S", "S", "S", "Zn", "Zn", "S", "S", "Zn", "Zn", "S", "S", "Ni", "Zn", "Zn", "S", "S", "S", "S", "W", "Ni", "Ni", "Ni", "Ni", "Ni", "Ni", "W", "Ni", "W", "Ni", "Ni", "Ni", "Ni", "Ni", "Ni", "Ni", "Ni", "Ni", "W", "Ni", "Ni", "Ni", "W", "Ni", "Ni", "Ni", "Ni", "Ni", "W", "Ni", "Ni", "Ni", "Ni", "Ni", "Ni", "W", "W", "W", "Ni", "Ni", "Ni", "Ni", "Ni", "Ni", "Ni", "Ni", "Ni", "Ni", "Ni", "Ni", "W", "W", "W", "Ni", "Ni", "Ni", "Ni", "Ni", "Ni", "Ni", "Ni", "Ni", "Ni", "Ni", "Ni", "W", "W", "W", "Ni", "Ni", "Ni", "Ni", "Ni", "Ni"], "cartesian_positions_angstrom": [[-5.28, 7.779, -17.506], [-0.196, 0.622, -17.468], [-9.351, 4.931, -17.48], [-7.541, 8.845, -17.486], [-9.588, 7.45, -17.457], [1.552, 4.589, -17.469], [-5.035, 5.294, -17.454], [-2.734, 4.227, -17.425], [-7.034, 3.844, -17.422], [-0.471, 3.13, -17.425], [-3.009, 6.733, -17.422], [-0.696, 5.686, -17.401], [-4.777, 2.755, -17.416], [-2.485, 1.702, -17.398], [-7.331, 6.324, -17.378], [-4.727, 9.115, -15.517], [0.131, 4.52, -15.467], [-8.994, 8.877, -15.487], [-4.232, 4.106, -15.461], [-6.949, 10.226, -15.468], [0.327, 2.018, -15.422], [-2.171, 5.557, -15.388], [-4.418, 6.647, -15.4], [-6.754, 7.767, -15.388], [-2.431, 8.127, -15.354], [-1.879, 3.111, -15.335], [-8.825, 6.34, -15.353], [2.163, 5.918, -15.323], [-6.499, 5.217, -15.262], [-0.143, 7.036, -15.246], [-8.288, 4.918, -13.784], [-9.76, 7.599, -13.704], [-5.709, 6.877, -13.635], [-2.202, 1.788, -13.564], [-1.866, 6.982, -13.555], [-3.545, 5.108, -13.437], [3.34, 5.136, -13.384], [-0.014, 4.201, -11.544], [-5.702, 8.083, -11.44], [-3.804, 4.109, -11.419], [-7.606, 9.489, -11.428], [-1.861, 8.103, -11.366], [-1.833, 2.867, -11.336], [1.811, 2.892, -11.298], [-7.591, 3.884, -11.284], [-9.496, 6.749, -9.577], [-1.909, 1.376, -9.565], [-5.777, 6.715, -9.556], [-1.858, 6.721, -9.511], [0.017, 5.344, -9.561], [-3.815, 5.465, -9.503], [-7.612, 10.844, -9.504], [-7.63, 5.306, -9.512], [-5.724, 8.075, -7.638], [-1.898, 2.711, -7.635], [-9.515, 8.085, -7.637], [-1.902, 8.094, -7.616], [-7.616, 9.45, -7.637], [-3.809, 4.062, -7.633], [0.018, 4.041, -7.621], [-7.633, 4.029, -7.571], [-5.72, 6.738, -5.723], [-1.898, 6.737, -5.716], [-9.524, 6.744, -5.726], [-1.905, 1.358, -5.729], [-7.623, 5.394, -5.693], [-3.808, 5.394, -5.71], [-0.001, 0.006, -5.711], [0.006, 5.388, -5.713], [-7.62, 4.041, -3.81], [-3.81, 4.041, -3.81], [-7.62, 9.429, -3.81], [0.0, 4.041, -3.81], [-5.715, 8.082, -3.81], [-5.715, 2.694, -3.81], [-9.525, 8.082, -3.81], [-1.905, 2.694, -3.81], [-5.715, 6.735, -1.905], [-1.905, 6.735, -1.905], [-9.525, 6.735, -1.905], [-1.905, 1.347, -1.905], [-7.62, 5.388, -1.905], [-3.81, 5.388, -1.905], [0.0, 0.0, -1.905], [0.0, 5.388, -1.905], [-7.62, 4.041, 0.0], [-3.81, 4.041, 0.0], [-7.62, 9.429, 0.0], [0.0, 4.041, 0.0], [-5.715, 8.082, 0.0], [-5.715, 2.694, 0.0], [-9.525, 8.082, 0.0], [-1.905, 2.694, 0.0], [-5.715, 6.735, 1.905], [-1.905, 6.735, 1.905], [-9.525, 6.735, 1.905], [-1.905, 1.347, 1.905], [-7.62, 5.388, 1.905], [-3.81, 5.388, 1.905], [0.0, 0.0, 1.905], [0.0, 5.388, 1.905], [-7.62, 4.041, 3.81], [-3.81, 4.041, 3.81], [-7.62, 9.429, 3.81], [0.0, 4.041, 3.81], [-5.715, 8.082, 3.81], [-5.715, 2.694, 3.81], [1.905, 2.694, 3.81], [-1.905, 2.694, 3.81], [-5.714, 6.737, 5.72], [-1.908, 6.735, 5.716], [-9.527, 6.735, 5.727], [-1.902, 1.348, 5.719], [-7.619, 5.392, 5.7], [-3.811, 5.381, 5.72], [-0.001, -0.008, 5.721], [0.001, 5.395, 5.697], [0.007, 4.041, 7.601], [-7.621, 4.046, 7.606], [-3.813, 4.045, 7.641], [-7.624, 9.432, 7.649], [-1.907, 2.703, 7.614], [-1.904, 8.083, 7.615], [-5.715, 8.085, 7.62], [-9.525, 8.075, 7.635], [0.017, 5.436, 9.451], [-7.619, 5.43, 9.472], [-7.622, 10.739, 9.586], [-1.917, 6.706, 9.509], [-3.823, 5.324, 9.614], [-5.708, 6.738, 9.534], [-1.881, 1.36, 9.54], [-9.543, 6.736, 9.574], [-1.984, 2.859, 11.296], [-1.808, 8.152, 11.291], [-7.609, 3.996, 11.316], [0.019, 4.074, 11.355], [-5.734, 8.101, 11.403], [-9.52, 8.1, 11.455], [-7.634, 9.425, 11.538], [-3.828, 4.125, 11.578], [3.684, 5.427, 13.213], [-0.186, 5.179, 13.31], [-7.274, 4.871, 13.343], [-5.611, 6.788, 13.405], [-1.873, 1.636, 13.447], [-9.67, 6.691, 13.449], [-2.113, 6.96, 13.443], [-3.862, 6.837, 15.107], [-3.378, 1.769, 15.15], [-8.208, 6.446, 15.163], [-8.468, 8.999, 15.192], [-1.572, 5.683, 15.197], [-6.168, 7.949, 15.189], [-5.642, 2.918, 15.193], [-10.235, 4.962, 15.234], [-3.624, 4.311, 15.204], [-1.329, 3.228, 15.267], [0.946, 2.204, 15.254], [-5.93, 5.392, 15.237], [-1.068, 0.697, 15.303], [0.735, 4.611, 15.377], [-7.965, 3.927, 15.366], [-3.035, 5.677, 17.225], [-0.996, 7.101, 17.231], [-2.792, 3.146, 17.245], [-5.326, 6.75, 17.256], [-7.626, 7.814, 17.252], [-7.874, 10.342, 17.277], [-0.486, 2.103, 17.286], [-7.367, 5.328, 17.267], [-5.078, 4.229, 17.249], [-9.668, 6.361, 17.269], [-3.295, 8.142, 17.26], [-5.585, 9.241, 17.307], [1.55, 3.498, 17.322], [-0.785, 4.601, 17.313], [1.256, 6.031, 17.325], [0.345, 0.916, 19.344], [-2.204, 4.501, 19.328], [-4.733, 8.09, 19.331], [-1.949, 1.999, 19.347], [-4.493, 5.582, 19.314], [-7.038, 9.173, 19.334], [0.097, 3.437, 19.369], [-2.451, 7.013, 19.322], [-8.8, 5.227, 19.352], [-0.174, 5.957, 19.362], [-6.522, 4.148, 19.325], [-9.054, 7.738, 19.354], [2.137, 4.876, 19.365], [-4.219, 3.065, 19.331], [-6.755, 6.666, 19.337], [-8.456, 9.097, 21.414], [-3.377, 1.906, 21.403], [-5.922, 5.495, 21.39], [0.678, 4.79, 21.415], [-5.678, 2.981, 21.387], [-8.217, 6.583, 21.405], [-1.088, 0.841, 21.423], [-3.643, 4.423, 21.388], [-6.176, 8.019, 21.402], [-1.353, 3.359, 21.414], [-3.896, 6.942, 21.392], [-10.243, 5.151, 21.419], [0.954, 2.275, 21.428], [-1.594, 5.864, 21.405], [-7.942, 4.064, 21.407], [-9.635, 6.504, 23.487], [-0.745, 4.703, 23.463], [-3.292, 8.294, 23.454], [-0.511, 2.197, 23.473], [-3.048, 5.779, 23.435], [-5.596, 9.375, 23.469], [1.539, 3.63, 23.488], [-1.002, 7.216, 23.466], [-7.362, 5.424, 23.456], [1.282, 6.146, 23.494], [-5.072, 4.336, 23.474], [-7.616, 7.952, 23.481], [-7.851, 10.454, 23.499], [-2.784, 3.26, 23.465], [-5.317, 6.856, 23.468]]}, "structure_relaxed_in_r2scan": {"lattice_angstrom": [[3.81, 5.388, 0.0], [-11.43, 5.388, 0.0], [3.064, -3.182, 42.966]], "species": ["W", "W", "Ni", "Ni", "Ni", "Ni", "Ni", "W", "Ni", "Ni", "Ni", "Ni", "Ni", "Ni", "Ni", "Ni", "Ni", "W", "Ni", "Ni", "Ni", "Ni", "Ni", "Ni", "Ni", "Ni", "Ni", "Ni", "W", "W", "S", "S", "S", "S", "S", "Zn", "Zn", "S", "Zn", "S", "S", "Zn", "Zn", "Zn", "S", "S", "S", "S", "S", "Zn", "Zn", "Zn", "Zn", "Zn", "Zn", "Zn", "Zn", "S", "S", "S", "S", "S", "S", "S", "S", "Zn", "Zn", "Zn", "Zn", "S", "S", "S", "S", "Zn", "Zn", "Zn", "Zn", "S", "S", "S", "S", "Zn", "Zn", "Zn", "Zn", "S", "S", "S", "S", "Zn", "Zn", "Zn", "Zn", "S", "S", "S", "S", "Zn", "Zn", "Zn", "Zn", "S", "S", "S", "S", "Zn", "Zn", "Zn", "Zn", "S", "S", "S", "S", "Zn", "Zn", "Zn", "Zn", "S", "S", "S", "S", "Zn", "Zn", "Zn", "Zn", "Zn", "Zn", "Zn", "S", "Zn", "S", "S", "S", "Zn", "Zn", "S", "S", "Zn", "Zn", "S", "S", "Ni", "Zn", "Zn", "S", "S", "S", "S", "W", "Ni", "Ni", "Ni", "Ni", "Ni", "Ni", "W", "Ni", "W", "Ni", "Ni", "Ni", "Ni", "Ni", "Ni", "Ni", "Ni", "Ni", "W", "Ni", "Ni", "Ni", "W", "Ni", "Ni", "Ni", "Ni", "Ni", "W", "Ni", "Ni", "Ni", "Ni", "Ni", "Ni", "W", "W", "W", "Ni", "Ni", "Ni", "Ni", "Ni", "Ni", "Ni", "Ni", "Ni", "Ni", "Ni", "Ni", "W", "W", "W", "Ni", "Ni", "Ni", "Ni", "Ni", "Ni", "Ni", "Ni", "Ni", "Ni", "Ni", "Ni", "W", "W", "W", "Ni", "Ni", "Ni", "Ni", "Ni", "Ni"], "cartesian_positions_angstrom": [[-5.29, 7.78, -17.51], [-0.198, 0.626, -17.441], [-9.349, 4.939, -17.464], [-7.562, 8.868, -17.484], [-9.598, 7.469, -17.459], [1.544, 4.608, -17.476], [-5.055, 5.295, -17.431], [-2.751, 4.222, -17.418], [-7.041, 3.855, -17.419], [-0.478, 3.132, -17.423], [-3.023, 6.735, -17.437], [-0.711, 5.694, -17.408], [-4.792, 2.76, -17.408], [-2.496, 1.715, -17.376], [-7.345, 6.335, -17.364], [-4.73, 9.1, -15.51], [0.116, 4.544, -15.482], [-9.004, 8.912, -15.509], [-4.258, 4.125, -15.455], [-6.947, 10.217, -15.428], [0.309, 2.057, -15.406], [-2.176, 5.587, -15.404], [-4.446, 6.636, -15.382], [-6.76, 7.781, -15.407], [-2.425, 8.127, -15.372], [-1.895, 3.128, -15.254], [-8.871, 6.369, -15.337], [2.172, 5.94, -15.325], [-6.551, 5.233, -15.245], [-0.144, 7.039, -15.239], [-8.356, 4.915, -13.789], [-9.768, 7.637, -13.717], [-5.746, 6.916, -13.661], [-2.219, 1.726, -13.52], [-1.872, 7.008, -13.579], [-3.343, 4.906, -13.454], [3.334, 5.151, -13.377], [-0.026, 4.175, -11.531], [-5.68, 8.09, -11.48], [-3.785, 4.084, -11.395], [-7.604, 9.49, -11.42], [-1.851, 8.076, -11.378], [-1.828, 2.809, -11.319], [1.822, 2.885, -11.299], [-7.562, 3.886, -11.275], [-9.489, 6.744, -9.568], [-1.904, 1.344, -9.532], [-5.758, 6.726, -9.565], [-1.85, 6.71, -9.503], [0.016, 5.321, -9.558], [-3.809, 5.468, -9.5], [-7.599, 10.83, -9.498], [-7.611, 5.318, -9.519], [-5.713, 8.071, -7.648], [-1.9, 2.701, -7.626], [-9.508, 8.076, -7.634], [-1.898, 8.09, -7.621], [-7.609, 9.439, -7.629], [-3.805, 4.058, -7.631], [0.018, 4.027, -7.614], [-7.623, 4.028, -7.577], [-5.715, 6.738, -5.722], [-1.897, 6.735, -5.714], [-9.52, 6.738, -5.72], [-1.904, 1.35, -5.719], [-7.617, 5.391, -5.704], [-3.808, 5.392, -5.716], [0.003, 0.003, -5.717], [0.005, 5.385, -5.72], [-7.62, 4.041, -3.81], [-3.81, 4.041, -3.81], [-7.62, 9.429, -3.81], [0.0, 4.041, -3.81], [-5.715, 8.082, -3.81], [-5.715, 2.694, -3.81], [-9.525, 8.082, -3.81], [-1.905, 2.694, -3.81], [-5.715, 6.735, -1.905], [-1.905, 6.735, -1.905], [-9.525, 6.735, -1.905], [-1.905, 1.347, -1.905], [-7.62, 5.388, -1.905], [-3.81, 5.388, -1.905], [0.0, 0.0, -1.905], [0.0, 5.388, -1.905], [-7.62, 4.041, 0.0], [-3.81, 4.041, 0.0], [-7.62, 9.429, 0.0], [0.0, 4.041, 0.0], [-5.715, 8.082, 0.0], [-5.715, 2.694, 0.0], [-9.525, 8.082, 0.0], [-1.905, 2.694, 0.0], [-5.715, 6.735, 1.905], [-1.905, 6.735, 1.905], [-9.525, 6.735, 1.905], [-1.905, 1.347, 1.905], [-7.62, 5.388, 1.905], [-3.81, 5.388, 1.905], [0.0, 0.0, 1.905], [0.0, 5.388, 1.905], [-7.62, 4.041, 3.81], [-3.81, 4.041, 3.81], [-7.62, 9.429, 3.81], [0.0, 4.041, 3.81], [-5.715, 8.082, 3.81], [-5.715, 2.694, 3.81], [1.905, 2.694, 3.81], [-1.905, 2.694, 3.81], [-5.703, 6.757, 5.728], [-1.9, 6.747, 5.717], [-9.504, 6.764, 5.738], [-1.888, 1.36, 5.716], [-7.606, 5.406, 5.7], [-3.805, 5.392, 5.721], [0.023, 0.014, 5.72], [0.011, 5.412, 5.691], [0.032, 4.069, 7.591], [-7.598, 4.083, 7.616], [-3.799, 4.07, 7.641], [-7.569, 9.5, 7.672], [-1.887, 2.737, 7.601], [-1.89, 8.106, 7.616], [-5.686, 8.115, 7.631], [-9.473, 8.14, 7.632], [0.051, 5.475, 9.437], [-7.577, 5.48, 9.482], [-7.518, 10.865, 9.586], [-1.89, 6.73, 9.502], [-3.804, 5.354, 9.622], [-5.675, 6.792, 9.551], [-1.84, 1.396, 9.514], [-9.44, 6.869, 9.598], [-1.935, 2.874, 11.291], [-1.766, 8.149, 11.319], [-7.55, 4.026, 11.306], [0.068, 4.121, 11.335], [-5.696, 8.166, 11.441], [-9.345, 8.334, 11.44], [-7.468, 9.689, 11.605], [-3.786, 4.136, 11.565], [4.059, 5.848, 13.227], [-0.136, 5.203, 13.306], [-7.333, 4.902, 13.351], [-5.581, 6.77, 13.372], [-1.856, 1.633, 13.426], [-9.341, 7.098, 13.513], [-2.097, 6.925, 13.434], [-3.866, 6.768, 15.086], [-3.41, 1.688, 15.124], [-8.217, 6.332, 15.199], [-8.518, 8.834, 15.147], [-1.602, 5.601, 15.172], [-6.176, 7.865, 15.186], [-5.676, 2.836, 15.206], [-10.284, 4.862, 15.254], [-3.657, 4.24, 15.221], [-1.392, 3.159, 15.258], [0.857, 2.059, 15.226], [-5.928, 5.331, 15.233], [-1.15, 0.546, 15.244], [0.677, 4.484, 15.36], [-7.988, 3.876, 15.364], [-3.062, 5.601, 17.22], [-1.037, 7.034, 17.234], [-2.826, 3.054, 17.233], [-5.339, 6.678, 17.237], [-7.653, 7.744, 17.265], [-7.916, 10.242, 17.23], [-0.532, 2.016, 17.244], [-7.388, 5.268, 17.284], [-5.104, 4.164, 17.258], [-9.696, 6.286, 17.265], [-3.332, 8.079, 17.254], [-5.618, 9.174, 17.304], [1.499, 3.412, 17.308], [-0.817, 4.525, 17.308], [1.217, 5.952, 17.3], [0.306, 0.871, 19.327], [-2.245, 4.454, 19.325], [-4.762, 8.051, 19.331], [-1.981, 1.948, 19.331], [-4.52, 5.543, 19.312], [-7.064, 9.136, 19.331], [0.056, 3.378, 19.355], [-2.481, 6.962, 19.312], [-8.827, 5.183, 19.35], [-0.198, 5.901, 19.343], [-6.543, 4.098, 19.317], [-9.076, 7.686, 19.342], [2.1, 4.817, 19.334], [-4.249, 3.013, 19.322], [-6.777, 6.617, 19.331], [-8.492, 9.074, 21.4], [-3.41, 1.874, 21.396], [-5.954, 5.471, 21.389], [0.647, 4.757, 21.401], [-5.709, 2.952, 21.386], [-8.249, 6.558, 21.402], [-1.117, 0.802, 21.406], [-3.671, 4.392, 21.382], [-6.205, 7.99, 21.397], [-1.377, 3.316, 21.402], [-3.918, 6.903, 21.388], [-10.265, 5.112, 21.412], [0.923, 2.237, 21.415], [-1.623, 5.825, 21.39], [-7.968, 4.025, 21.401], [-9.679, 6.489, 23.487], [-0.777, 4.691, 23.45], [-3.33, 8.28, 23.464], [-0.545, 2.18, 23.469], [-3.075, 5.768, 23.435], [-5.628, 9.358, 23.48], [1.508, 3.614, 23.469], [-1.032, 7.202, 23.454], [-7.4, 5.407, 23.441], [1.261, 6.125, 23.484], [-5.096, 4.314, 23.461], [-7.647, 7.931, 23.462], [-7.887, 10.429, 23.492], [-2.821, 3.236, 23.454], [-5.355, 6.839, 23.457]]}}, {"contact_face": "(211)", "contact_strains_percent": [0.6, -1.3], "area_angstrom2": 82.1, "formula": "Ni72S63W15Zn55", "electron_barrier_eV": 1.36, "hole_barrier_eV": 2.0, "interface_energy_J_per_m2": 1.49, "rough_electron_barriers_at_the_semiconductors_upper_and_lower_faces_from_the_field_in_its_middle_eV": [1.41, 1.31], "k_mesh": [4, 2, 1], "largest_force_eV_per_angstrom": 0.107, "relaxation_settled": true, "thickest_mixed_layer_angstrom": 1.1, "contact_atoms": 87, "contact_atoms_over_3.6_angstrom_from_the_semiconductors": 45, "structure_from_the_learned_potential": {"lattice_angstrom": [[3.81, 5.388, 0.0], [-11.43, 5.388, 0.0], [3.992, -2.3, 40.164]], "species": ["Ni", "Ni", "Ni", "Ni", "Ni", "Ni", "Ni", "Ni", "Ni", "W", "W", "W", "Ni", "Ni", "Ni", "Ni", "Ni", "Ni", "Ni", "Ni", "Ni", "S", "Ni", "Ni", "S", "Zn", "S", "Ni", "Ni", "Zn", "S", "S", "S", "S", "S", "Zn", "S", "Zn", "Zn", "Zn", "S", "S", "Zn", "Zn", "Zn", "S", "S", "Zn", "Zn", "Zn", "Zn", "S", "Zn", "S", "S", "S", "S", "S", "S", "S", "Zn", "Zn", "Zn", "Zn", "S", "S", "S", "S", "Zn", "Zn", "Zn", "Zn", "S", "S", "S", "S", "Zn", "Zn", "Zn", "Zn", "S", "S", "S", "S", "Zn", "Zn", "Zn", "Zn", "S", "S", "S", "S", "Zn", "Zn", "Zn", "Zn", "S", "S", "S", "S", "Zn", "Zn", "Zn", "Zn", "S", "S", "S", "S", "Zn", "Zn", "Zn", "Zn", "S", "S", "S", "S", "Zn", "Zn", "Zn", "Zn", "Zn", "Zn", "S", "Zn", "S", "S", "Zn", "S", "Zn", "Zn", "Zn", "S", "S", "Zn", "S", "S", "Ni", "S", "S", "S", "Zn", "Ni", "S", "S", "S", "Ni", "Ni", "Ni", "Ni", "Ni", "Ni", "Ni", "Ni", "Ni", "W", "W", "W", "Ni", "Ni", "Ni", "Ni", "Ni", "Ni", "Ni", "Ni", "Ni", "Ni", "Ni", "Ni", "W", "W", "W", "Ni", "Ni", "Ni", "Ni", "Ni", "Ni", "Ni", "Ni", "Ni", "Ni", "Ni", "Ni", "W", "W", "W", "Ni", "Ni", "Ni", "Ni", "Ni", "Ni", "Ni", "Ni", "Ni", "Ni", "Ni", "Ni", "W", "W", "W", "Ni", "Ni", "Ni"], "cartesian_positions_angstrom": [[-5.729, 6.459, -17.292], [-3.19, 2.831, -17.244], [3.154, 4.624, -17.229], [-5.664, 2.865, -16.885], [-8.21, 6.433, -16.869], [0.698, 4.628, -16.826], [-1.778, 4.749, -16.431], [-4.301, 8.297, -16.422], [0.716, 1.146, -16.385], [-4.299, 4.817, -16.116], [-6.8, 8.348, -16.057], [-1.788, 1.23, -15.919], [-6.732, 4.821, -15.666], [-0.438, 6.629, -15.583], [-9.234, 8.315, -15.554], [-9.235, 4.804, -15.252], [-0.324, 3.154, -15.137], [-2.91, 6.62, -15.092], [-2.884, 3.266, -14.849], [-5.37, 6.719, -14.812], [-7.83, 10.256, -14.724], [1.318, 4.694, -14.661], [-5.325, 3.177, -14.53], [-7.79, 6.633, -14.419], [-9.978, 6.548, -14.268], [-3.972, 8.763, -13.948], [-1.525, 2.109, -13.66], [-6.489, 8.595, -13.574], [-0.529, 5.088, -13.641], [-4.057, 5.051, -13.425], [-1.701, 6.826, -13.255], [-6.264, 6.507, -12.872], [-7.596, 9.541, -11.67], [-0.026, 4.213, -11.54], [-7.673, 3.877, -11.495], [-1.873, 2.834, -11.38], [-3.823, 4.09, -11.329], [-1.898, 8.096, -11.256], [1.905, 3.052, -11.211], [-5.8, 8.108, -11.118], [-9.502, 6.769, -9.63], [-1.881, 1.369, -9.595], [-7.594, 10.804, -9.656], [-7.653, 5.313, -9.623], [0.009, 5.42, -9.547], [-1.899, 6.722, -9.425], [-5.774, 6.66, -9.38], [-3.811, 5.414, -9.432], [-1.881, 2.686, -7.636], [-9.502, 8.077, -7.645], [-1.916, 8.102, -7.556], [-7.621, 9.468, -7.7], [-5.748, 8.087, -7.544], [-7.653, 4.035, -7.643], [0.025, 4.041, -7.658], [-3.798, 4.021, -7.576], [-5.725, 6.72, -5.685], [-1.9, 6.725, -5.694], [-9.524, 6.741, -5.742], [-1.899, 1.345, -5.732], [-7.633, 5.378, -5.719], [-3.804, 5.392, -5.691], [-0.001, -0.007, -5.731], [0.01, 5.377, -5.721], [-7.62, 4.041, -3.81], [-3.81, 4.041, -3.81], [-7.62, 9.429, -3.81], [0.0, 4.041, -3.81], [-5.715, 8.082, -3.81], [-5.715, 2.694, -3.81], [-9.525, 8.082, -3.81], [-1.905, 2.694, -3.81], [-5.715, 6.735, -1.905], [-1.905, 6.735, -1.905], [-9.525, 6.735, -1.905], [-1.905, 1.347, -1.905], [-7.62, 5.388, -1.905], [-3.81, 5.388, -1.905], [0.0, 0.0, -1.905], [0.0, 5.388, -1.905], [-7.62, 4.041, 0.0], [-3.81, 4.041, 0.0], [-7.62, 9.429, 0.0], [0.0, 4.041, 0.0], [-5.715, 8.082, 0.0], [-5.715, 2.694, 0.0], [-9.525, 8.082, 0.0], [-1.905, 2.694, 0.0], [-5.715, 6.735, 1.905], [-1.905, 6.735, 1.905], [-9.525, 6.735, 1.905], [-1.905, 1.347, 1.905], [-7.62, 5.388, 1.905], [-3.81, 5.388, 1.905], [0.0, 0.0, 1.905], [0.0, 5.388, 1.905], [-7.62, 4.041, 3.81], [-3.81, 4.041, 3.81], [-7.62, 9.429, 3.81], [0.0, 4.041, 3.81], [-5.715, 8.082, 3.81], [-5.715, 2.694, 3.81], [1.905, 2.694, 3.81], [-1.905, 2.694, 3.81], [-5.709, 6.723, 5.694], [-1.898, 6.729, 5.724], [-9.531, 6.731, 5.709], [-1.914, 1.344, 5.743], [-7.619, 5.403, 5.676], [-3.798, 5.372, 5.728], [-0.012, -0.006, 5.73], [-0.004, 5.375, 5.72], [-7.604, 4.022, 7.539], [-0.029, 4.027, 7.638], [-3.79, 4.051, 7.676], [-7.633, 9.448, 7.682], [-5.719, 8.103, 7.552], [-9.542, 8.095, 7.585], [-1.879, 8.074, 7.62], [-1.918, 2.646, 7.681], [-7.618, 5.392, 9.403], [-0.025, 5.304, 9.592], [-5.708, 6.729, 9.447], [-3.765, 5.442, 9.568], [-9.534, 6.709, 9.474], [-1.854, 6.76, 9.577], [-7.646, 10.766, 9.662], [-1.96, 1.3, 9.636], [-5.715, 8.406, 10.959], [-5.731, 3.016, 11.186], [-9.418, 8.271, 11.112], [-7.654, 4.175, 11.3], [-0.022, 3.848, 11.428], [-2.045, 2.642, 11.543], [-3.791, 4.22, 11.557], [-7.587, 9.473, 11.652], [0.38, 4.786, 13.391], [-7.707, 6.571, 13.58], [-2.002, 8.083, 13.661], [-2.416, 1.297, 13.606], [-4.298, 4.993, 13.85], [-6.972, 8.581, 14.152], [0.63, 1.375, 14.257], [-1.658, 4.744, 14.242], [-4.84, 8.612, 14.25], [-6.731, 4.846, 14.612], [2.076, 3.132, 14.642], [-0.497, 6.756, 14.637], [-9.286, 5.158, 14.927], [-2.886, 6.63, 15.069], [-0.338, 3.152, 15.112], [-5.334, 6.802, 15.383], [-2.818, 3.192, 15.376], [-7.902, 10.469, 15.441], [1.156, 5.16, 15.792], [-7.78, 6.904, 15.936], [-5.277, 3.289, 15.939], [-3.986, 8.695, 16.271], [-1.401, 5.094, 16.35], [-10.291, 6.934, 16.364], [-6.431, 8.815, 16.679], [-3.902, 5.167, 16.688], [-1.329, 1.616, 16.758], [-8.888, 8.851, 17.094], [-6.364, 5.223, 17.099], [-0.0, 7.016, 17.098], [-8.831, 5.29, 17.529], [0.086, 3.528, 17.534], [-2.496, 7.081, 17.517], [-4.984, 7.117, 17.941], [-7.511, 10.712, 17.974], [-2.436, 3.521, 17.955], [-7.455, 7.186, 18.394], [1.437, 5.388, 18.348], [-4.921, 3.576, 18.379], [-9.928, 7.246, 18.773], [-1.052, 5.445, 18.76], [-7.404, 3.64, 18.752], [-3.538, 5.466, 19.169], [-6.062, 9.054, 19.189], [-0.977, 1.885, 19.189], [-6.009, 5.52, 19.597], [-8.54, 9.114, 19.6], [-3.464, 1.928, 19.585], [-2.148, 7.367, 20.005], [-8.49, 5.569, 20.029], [0.406, 3.79, 20.006], [-4.636, 7.415, 20.427], [-10.968, 5.618, 20.435], [-2.094, 3.828, 20.414], [-7.101, 7.481, 20.873], [1.797, 5.685, 20.82], [-4.57, 3.882, 20.838], [-0.698, 5.706, 21.25], [-7.053, 3.899, 21.283], [-9.585, 7.501, 21.274], [-3.192, 5.772, 21.642], [-5.708, 9.362, 21.699], [-0.625, 2.18, 21.63], [-3.119, 2.214, 22.059], [-5.668, 5.8, 22.06], [-8.192, 9.406, 22.085], [-1.8, 7.64, 22.476], [-8.144, 5.856, 22.527], [0.763, 4.096, 22.501]]}, "structure_relaxed_in_r2scan": {"lattice_angstrom": [[3.81, 5.388, 0.0], [-11.43, 5.388, 0.0], [3.985, -2.298, 40.181]], "species": ["Ni", "Ni", "Ni", "Ni", "Ni", "Ni", "Ni", "Ni", "Ni", "W", "W", "W", "Ni", "Ni", "Ni", "Ni", "Ni", "Ni", "Ni", "Ni", "Ni", "S", "Ni", "Ni", "S", "Zn", "S", "Ni", "Ni", "Zn", "S", "S", "S", "S", "S", "Zn", "S", "Zn", "Zn", "Zn", "S", "S", "Zn", "Zn", "Zn", "S", "S", "Zn", "Zn", "Zn", "Zn", "S", "Zn", "S", "S", "S", "S", "S", "S", "S", "Zn", "Zn", "Zn", "Zn", "S", "S", "S", "S", "Zn", "Zn", "Zn", "Zn", "S", "S", "S", "S", "Zn", "Zn", "Zn", "Zn", "S", "S", "S", "S", "Zn", "Zn", "Zn", "Zn", "S", "S", "S", "S", "Zn", "Zn", "Zn", "Zn", "S", "S", "S", "S", "Zn", "Zn", "Zn", "Zn", "S", "S", "S", "S", "Zn", "Zn", "Zn", "Zn", "S", "S", "S", "S", "Zn", "Zn", "Zn", "Zn", "Zn", "Zn", "S", "Zn", "S", "S", "Zn", "S", "Zn", "Zn", "Zn", "S", "S", "Zn", "S", "S", "Ni", "S", "S", "S", "Zn", "Ni", "S", "S", "S", "Ni", "Ni", "Ni", "Ni", "Ni", "Ni", "Ni", "Ni", "Ni", "W", "W", "W", "Ni", "Ni", "Ni", "Ni", "Ni", "Ni", "Ni", "Ni", "Ni", "Ni", "Ni", "Ni", "W", "W", "W", "Ni", "Ni", "Ni", "Ni", "Ni", "Ni", "Ni", "Ni", "Ni", "Ni", "Ni", "Ni", "W", "W", "W", "Ni", "Ni", "Ni", "Ni", "Ni", "Ni", "Ni", "Ni", "Ni", "Ni", "Ni", "Ni", "W", "W", "W", "Ni", "Ni", "Ni"], "cartesian_positions_angstrom": [[-5.72, 6.454, -17.298], [-3.176, 2.847, -17.257], [3.167, 4.612, -17.25], [-5.67, 2.877, -16.911], [-8.195, 6.442, -16.876], [0.714, 4.631, -16.843], [-1.75, 4.762, -16.427], [-4.293, 8.287, -16.413], [0.726, 1.133, -16.41], [-4.291, 4.814, -16.111], [-6.787, 8.365, -16.064], [-1.77, 1.245, -15.942], [-6.728, 4.815, -15.68], [-0.433, 6.679, -15.645], [-9.239, 8.328, -15.567], [-9.203, 4.818, -15.265], [-0.305, 3.119, -15.15], [-2.911, 6.596, -15.046], [-2.852, 3.302, -14.843], [-5.398, 6.692, -14.795], [-7.846, 10.25, -14.748], [1.265, 4.706, -14.68], [-5.34, 3.17, -14.559], [-7.792, 6.664, -14.437], [-9.972, 6.554, -14.295], [-3.967, 8.744, -13.949], [-1.518, 2.098, -13.662], [-6.456, 8.601, -13.574], [-0.732, 5.045, -13.827], [-4.093, 5.026, -13.408], [-1.692, 6.862, -13.242], [-6.295, 6.491, -12.864], [-7.586, 9.53, -11.652], [-0.025, 4.222, -11.568], [-7.664, 3.864, -11.452], [-1.854, 2.837, -11.379], [-3.827, 4.08, -11.313], [-1.896, 8.073, -11.227], [1.901, 3.05, -11.236], [-5.799, 8.093, -11.131], [-9.5, 6.772, -9.637], [-1.88, 1.365, -9.586], [-7.585, 10.805, -9.667], [-7.647, 5.319, -9.619], [0.015, 5.402, -9.57], [-1.89, 6.706, -9.393], [-5.765, 6.663, -9.371], [-3.809, 5.411, -9.429], [-1.878, 2.682, -7.641], [-9.499, 8.075, -7.657], [-1.916, 8.107, -7.548], [-7.62, 9.472, -7.694], [-5.746, 8.096, -7.545], [-7.649, 4.039, -7.631], [0.027, 4.037, -7.657], [-3.796, 4.018, -7.57], [-5.723, 6.722, -5.683], [-1.897, 6.722, -5.687], [-9.523, 6.745, -5.74], [-1.899, 1.346, -5.727], [-7.632, 5.382, -5.721], [-3.804, 5.392, -5.696], [0.0, -0.006, -5.737], [0.013, 5.373, -5.732], [-7.62, 4.041, -3.81], [-3.81, 4.041, -3.81], [-7.62, 9.429, -3.81], [0.0, 4.041, -3.81], [-5.715, 8.082, -3.81], [-5.715, 2.694, -3.81], [-9.525, 8.082, -3.81], [-1.905, 2.694, -3.81], [-5.715, 6.735, -1.905], [-1.905, 6.735, -1.905], [-9.525, 6.735, -1.905], [-1.905, 1.347, -1.905], [-7.62, 5.388, -1.905], [-3.81, 5.388, -1.905], [0.0, 0.0, -1.905], [0.0, 5.388, -1.905], [-7.62, 4.041, 0.0], [-3.81, 4.041, 0.0], [-7.62, 9.429, 0.0], [0.0, 4.041, 0.0], [-5.715, 8.082, 0.0], [-5.715, 2.694, 0.0], [-9.525, 8.082, 0.0], [-1.905, 2.694, 0.0], [-5.715, 6.735, 1.905], [-1.905, 6.735, 1.905], [-9.525, 6.735, 1.905], [-1.905, 1.347, 1.905], [-7.62, 5.388, 1.905], [-3.81, 5.388, 1.905], [0.0, 0.0, 1.905], [0.0, 5.388, 1.905], [-7.62, 4.041, 3.81], [-3.81, 4.041, 3.81], [-7.62, 9.429, 3.81], [0.0, 4.041, 3.81], [-5.715, 8.082, 3.81], [-5.715, 2.694, 3.81], [1.905, 2.694, 3.81], [-1.905, 2.694, 3.81], [-5.707, 6.724, 5.69], [-1.897, 6.734, 5.719], [-9.53, 6.737, 5.709], [-1.914, 1.347, 5.736], [-7.62, 5.404, 5.68], [-3.795, 5.373, 5.735], [-0.01, -0.004, 5.735], [-0.003, 5.377, 5.724], [-7.603, 4.02, 7.53], [-0.025, 4.025, 7.624], [-3.788, 4.057, 7.672], [-7.624, 9.45, 7.67], [-5.716, 8.1, 7.555], [-9.534, 8.1, 7.597], [-1.876, 8.08, 7.623], [-1.916, 2.653, 7.679], [-7.622, 5.386, 9.4], [-0.016, 5.305, 9.581], [-5.71, 6.715, 9.439], [-3.756, 5.448, 9.573], [-9.525, 6.715, 9.477], [-1.845, 6.761, 9.566], [-7.636, 10.779, 9.651], [-1.954, 1.3, 9.608], [-5.73, 8.393, 10.955], [-5.723, 3.0, 11.199], [-9.41, 8.24, 11.174], [-7.66, 4.152, 11.28], [-0.026, 3.838, 11.386], [-2.046, 2.615, 11.554], [-3.782, 4.219, 11.55], [-7.583, 9.484, 11.624], [0.348, 4.705, 13.393], [-7.795, 6.578, 13.55], [-1.978, 8.088, 13.641], [-2.426, 1.195, 13.549], [-4.295, 4.978, 13.872], [-6.936, 8.518, 14.165], [0.635, 1.405, 14.278], [-1.664, 4.724, 14.27], [-4.819, 8.625, 14.292], [-6.729, 4.895, 14.634], [2.084, 3.135, 14.646], [-0.472, 6.782, 14.627], [-9.297, 5.163, 14.918], [-2.894, 6.666, 15.061], [-0.342, 3.127, 15.157], [-5.337, 6.817, 15.387], [-2.81, 3.203, 15.424], [-7.902, 10.484, 15.454], [1.132, 5.165, 15.78], [-7.795, 6.895, 15.951], [-5.289, 3.281, 15.947], [-3.983, 8.711, 16.298], [-1.399, 5.116, 16.358], [-10.285, 6.944, 16.381], [-6.432, 8.825, 16.667], [-3.906, 5.169, 16.661], [-1.329, 1.605, 16.768], [-8.893, 8.874, 17.076], [-6.369, 5.239, 17.102], [-0.003, 7.025, 17.098], [-8.834, 5.294, 17.545], [0.082, 3.535, 17.549], [-2.499, 7.082, 17.52], [-4.987, 7.117, 17.961], [-7.512, 10.716, 17.988], [-2.431, 3.524, 17.969], [-7.451, 7.204, 18.382], [1.439, 5.394, 18.338], [-4.912, 3.586, 18.364], [-9.923, 7.244, 18.78], [-1.047, 5.445, 18.768], [-7.395, 3.638, 18.754], [-3.537, 5.483, 19.169], [-6.062, 9.067, 19.192], [-0.972, 1.898, 19.206], [-6.018, 5.52, 19.607], [-8.544, 9.114, 19.608], [-3.466, 1.933, 19.597], [-2.146, 7.373, 20.014], [-8.487, 5.573, 20.041], [0.408, 3.798, 20.018], [-4.629, 7.426, 20.423], [-10.957, 5.629, 20.437], [-2.093, 3.842, 20.415], [-7.1, 7.472, 20.877], [1.801, 5.682, 20.813], [-4.568, 3.879, 20.835], [-0.696, 5.721, 21.264], [-7.052, 3.91, 21.292], [-9.585, 7.512, 21.288], [-3.195, 5.775, 21.654], [-5.715, 9.358, 21.71], [-0.63, 2.192, 21.651], [-3.117, 2.219, 22.064], [-5.66, 5.805, 22.064], [-8.198, 9.416, 22.075], [-1.786, 7.65, 22.484], [-8.141, 5.85, 22.523], [0.755, 4.1, 22.504]]}}, {"contact_face": "(121)", "contact_strains_percent": [0.6, -1.3], "area_angstrom2": 82.1, "formula": "Ni85S52W21Zn48", "electron_barrier_eV": 1.42, "hole_barrier_eV": 1.94, "interface_energy_J_per_m2": 1.47, "rough_electron_barriers_at_the_semiconductors_upper_and_lower_faces_from_the_field_in_its_middle_eV": [1.13, 1.71], "k_mesh": [4, 2, 1], "largest_force_eV_per_angstrom": 0.05, "relaxation_settled": true, "thickest_mixed_layer_angstrom": 0.3, "contact_atoms": 106, "contact_atoms_over_3.6_angstrom_from_the_semiconductors": 75, "structure_from_the_learned_potential": {"lattice_angstrom": [[-3.81, 5.388, 0.0], [-11.43, -5.388, 0.0], [4.236, 1.941, 38.993]], "species": ["Ni", "W", "Ni", "Ni", "Ni", "Ni", "Ni", "Ni", "W", "Ni", "Ni", "W", "Ni", "Ni", "Ni", "Ni", "Ni", "Ni", "Ni", "Ni", "W", "Ni", "W", "Ni", "Ni", "Ni", "Ni", "Ni", "Ni", "W", "S", "S", "S", "S", "Zn", "Ni", "S", "S", "S", "Zn", "Zn", "S", "Zn", "Zn", "Zn", "Zn", "Zn", "Zn", "S", "S", "S", "S", "S", "S", "S", "S", "Zn", "Zn", "Zn", "Zn", "S", "S", "S", "S", "Zn", "Zn", "Zn", "Zn", "S", "S", "S", "S", "Zn", "Zn", "Zn", "Zn", "S", "S", "S", "S", "Zn", "Zn", "Zn", "Zn", "S", "S", "S", "S", "Zn", "Zn", "Zn", "Zn", "S", "S", "S", "S", "Zn", "Zn", "Zn", "Zn", "S", "S", "S", "S", "Zn", "Zn", "Zn", "Zn", "S", "S", "S", "S", "Zn", "Zn", "Zn", "Zn", "Zn", "Zn", "S", "Zn", "S", "Zn", "S", "S", "Zn", "Zn", "Zn", "S", "S", "S", "S", "W", "Ni", "Ni", "Ni", "Ni", "Ni", "Ni", "Ni", "W", "Ni", "W", "Ni", "Ni", "Ni", "Ni", "Ni", "Ni", "W", "Ni", "Ni", "Ni", "Ni", "Ni", "Ni", "Ni", "Ni", "Ni", "W", "Ni", "W", "Ni", "Ni", "Ni", "Ni", "Ni", "Ni", "W", "W", "W", "Ni", "Ni", "Ni", "Ni", "Ni", "Ni", "Ni", "Ni", "Ni", "Ni", "Ni", "Ni", "W", "W", "W", "Ni", "Ni", "Ni", "Ni", "Ni", "Ni", "Ni", "Ni", "Ni", "Ni", "Ni", "Ni", "W", "W", "W", "Ni", "Ni", "Ni", "Ni", "Ni", "Ni"], "cartesian_positions_angstrom": [[-1.794, 2.393, -15.315], [-8.628, -0.832, -15.309], [-10.701, 0.58, -15.305], [-4.314, -1.21, -15.284], [-10.905, -1.92, -15.318], [-4.043, 1.275, -15.307], [-6.588, -2.269, -15.302], [-12.943, -0.472, -15.291], [-6.07, 2.743, -15.253], [-8.345, 1.66, -15.264], [-2.006, -0.136, -15.26], [-11.176, -4.409, -15.252], [-8.873, -3.321, -15.279], [-3.793, 3.83, -15.27], [-6.335, 0.211, -15.227], [-9.91, 1.768, -13.413], [-12.385, -1.874, -13.373], [-3.473, 0.025, -13.283], [-10.075, -0.755, -13.264], [-7.54, 2.806, -13.227], [-3.244, 2.453, -13.26], [-5.518, 1.404, -13.22], [-12.144, 0.672, -13.248], [-14.381, -0.366, -13.217], [-1.198, 1.053, -13.201], [-8.114, -2.249, -13.205], [-7.849, 0.364, -13.189], [-10.354, -3.274, -13.201], [-5.286, 3.947, -13.152], [-5.8, -1.131, -13.144], [-3.96, -1.138, -11.545], [-11.519, -0.986, -11.548], [-7.516, -1.016, -11.521], [-3.759, 3.982, -11.447], [-8.831, 1.781, -11.379], [-13.201, -2.638, -11.29], [-9.554, -3.882, -9.709], [-5.746, 1.455, -9.652], [-1.897, 1.37, -9.607], [-15.166, 0.13, -9.469], [-3.881, 0.17, -9.435], [-9.494, 1.242, -9.328], [-11.574, 0.153, -9.382], [-7.469, 0.047, -9.257], [-9.565, -2.74, -7.712], [-5.701, 2.685, -7.705], [-1.919, 2.695, -7.663], [-9.464, 2.739, -7.536], [-3.782, -1.303, -7.64], [-3.806, 4.063, -7.655], [-11.452, -1.343, -7.63], [-7.613, -1.423, -7.546], [-1.902, 1.362, -5.731], [-9.535, -4.031, -5.737], [-9.517, 1.33, -5.688], [-5.712, 1.372, -5.739], [-11.448, -0.002, -5.716], [-7.599, 0.007, -5.693], [-3.807, 0.018, -5.709], [-11.43, -5.392, -5.725], [-11.43, -1.347, -3.81], [-7.62, -1.347, -3.81], [-3.81, -1.347, -3.81], [-3.81, 4.041, -3.81], [-9.525, 2.694, -3.81], [-5.715, 2.694, -3.81], [-1.905, 2.694, -3.81], [-9.525, -2.694, -3.81], [-9.525, 1.347, -1.905], [-5.715, 1.347, -1.905], [-1.905, 1.347, -1.905], [-9.525, -4.041, -1.905], [-3.81, 0.0, -1.905], [-11.43, -5.388, -1.905], [-11.43, 0.0, -1.905], [-7.62, 0.0, -1.905], [-3.81, -1.347, 0.0], [-3.81, 4.041, 0.0], [-11.43, -1.347, 0.0], [-7.62, -1.347, 0.0], [-13.335, -2.694, 0.0], [-9.525, -2.694, 0.0], [-9.525, 2.694, 0.0], [-5.715, 2.694, 0.0], [-1.905, 1.347, 1.905], [-9.525, -4.041, 1.905], [-9.525, 1.347, 1.905], [-5.715, 1.347, 1.905], [-11.43, 0.0, 1.905], [-7.62, 0.0, 1.905], [-3.81, 0.0, 1.905], [-11.43, -5.388, 1.905], [-11.43, -1.347, 3.81], [-7.62, -1.347, 3.81], [-3.81, -1.347, 3.81], [-3.81, 4.041, 3.81], [-5.715, -2.694, 3.81], [-5.715, 2.694, 3.81], [-13.335, -2.694, 3.81], [-9.525, -2.694, 3.81], [-9.524, 1.368, 5.738], [-5.722, 1.346, 5.718], [-1.892, 1.32, 5.712], [-9.53, -4.046, 5.702], [-3.818, -0.01, 5.719], [-3.798, 5.361, 5.72], [-11.419, 0.013, 5.699], [-7.634, -0.002, 5.716], [-3.778, 3.967, 7.627], [-7.624, -1.339, 7.642], [-11.444, -1.32, 7.633], [-3.819, -1.327, 7.662], [-9.538, -2.633, 7.54], [-5.739, 2.708, 7.6], [-1.858, 2.651, 7.608], [-9.527, 2.658, 7.705], [-11.358, 0.182, 9.397], [-7.747, 0.106, 9.444], [-9.577, -4.027, 9.41], [-3.745, 5.248, 9.534], [-5.752, 1.341, 9.499], [-3.842, 0.022, 9.559], [-1.831, 1.241, 9.501], [-9.534, 1.48, 9.67], [-9.375, -3.022, 11.433], [-12.588, -3.243, 11.467], [-6.004, 2.368, 11.497], [-3.9, 3.925, 11.586], [-11.577, -0.834, 11.58], [-4.073, -1.265, 11.584], [-7.584, -1.032, 11.641], [-5.835, -1.2, 13.295], [-10.177, -0.906, 13.322], [-3.551, -0.086, 13.349], [-7.615, 2.701, 13.344], [-14.506, -0.461, 13.383], [-8.164, -2.331, 13.364], [-7.9, 0.274, 13.375], [-9.948, 1.646, 13.378], [-3.333, 2.365, 13.429], [-12.498, -1.933, 13.418], [-12.244, 0.592, 13.439], [-5.356, 3.83, 13.43], [-1.307, 0.915, 13.48], [-10.488, -3.408, 13.466], [-5.584, 1.269, 13.531], [-9.13, 2.837, 15.378], [-2.548, 3.542, 15.439], [-9.387, 0.308, 15.403], [-7.122, 1.397, 15.416], [-11.674, -0.765, 15.447], [-9.645, -2.192, 15.428], [-2.811, 0.997, 15.458], [-11.433, 1.777, 15.438], [-7.34, -1.131, 15.415], [-5.081, -0.066, 15.449], [-4.566, 4.985, 15.482], [-13.711, 0.64, 15.461], [-6.841, 3.894, 15.458], [-4.791, 2.47, 15.468], [-11.932, -3.289, 15.494], [-13.149, -0.665, 17.517], [-6.802, -2.447, 17.493], [-4.267, 1.133, 17.51], [-1.983, 2.193, 17.518], [-10.862, 0.415, 17.49], [-4.524, -1.392, 17.498], [-9.089, -3.534, 17.515], [-6.561, 0.058, 17.498], [-4.007, 3.647, 17.543], [-11.378, -4.625, 17.542], [-8.843, -1.025, 17.493], [-6.306, 2.565, 17.504], [-11.127, -2.085, 17.528], [-8.599, 1.507, 17.491], [-2.244, -0.304, 17.531], [-10.315, -0.907, 19.569], [-7.782, 2.685, 19.558], [-1.424, 0.881, 19.582], [-10.565, -3.444, 19.575], [-8.035, 0.152, 19.551], [-5.491, 3.74, 19.578], [-10.065, 1.607, 19.569], [-3.716, -0.196, 19.575], [-12.601, -1.994, 19.593], [-12.347, 0.519, 19.585], [-6.006, -1.273, 19.573], [-3.462, 2.313, 19.596], [-8.29, -2.338, 19.575], [-5.755, 1.254, 19.574], [-14.633, -0.549, 19.605], [-7.48, -1.163, 21.629], [-4.94, 2.434, 21.646], [-13.816, 0.632, 21.656], [-11.532, 1.701, 21.647], [-5.189, -0.089, 21.625], [-2.639, 3.487, 21.664], [-7.238, 1.345, 21.608], [-4.679, 4.936, 21.645], [-9.762, -2.255, 21.625], [-9.52, 0.27, 21.639], [-6.982, 3.861, 21.644], [-12.055, -3.336, 21.651], [-9.27, 2.803, 21.658], [-2.908, 1.0, 21.651], [-11.799, -0.802, 21.661]]}, "structure_relaxed_in_r2scan": {"lattice_angstrom": [[-3.81, 5.388, 0.0], [-11.43, -5.388, 0.0], [4.236, 1.92, 38.981]], "species": ["Ni", "W", "Ni", "Ni", "Ni", "Ni", "Ni", "Ni", "W", "Ni", "Ni", "W", "Ni", "Ni", "Ni", "Ni", "Ni", "Ni", "Ni", "Ni", "W", "Ni", "W", "Ni", "Ni", "Ni", "Ni", "Ni", "Ni", "W", "S", "S", "S", "S", "Zn", "Ni", "S", "S", "S", "Zn", "Zn", "S", "Zn", "Zn", "Zn", "Zn", "Zn", "Zn", "S", "S", "S", "S", "S", "S", "S", "S", "Zn", "Zn", "Zn", "Zn", "S", "S", "S", "S", "Zn", "Zn", "Zn", "Zn", "S", "S", "S", "S", "Zn", "Zn", "Zn", "Zn", "S", "S", "S", "S", "Zn", "Zn", "Zn", "Zn", "S", "S", "S", "S", "Zn", "Zn", "Zn", "Zn", "S", "S", "S", "S", "Zn", "Zn", "Zn", "Zn", "S", "S", "S", "S", "Zn", "Zn", "Zn", "Zn", "S", "S", "S", "S", "Zn", "Zn", "Zn", "Zn", "Zn", "Zn", "S", "Zn", "S", "Zn", "S", "S", "Zn", "Zn", "Zn", "S", "S", "S", "S", "W", "Ni", "Ni", "Ni", "Ni", "Ni", "Ni", "Ni", "W", "Ni", "W", "Ni", "Ni", "Ni", "Ni", "Ni", "Ni", "W", "Ni", "Ni", "Ni", "Ni", "Ni", "Ni", "Ni", "Ni", "Ni", "W", "Ni", "W", "Ni", "Ni", "Ni", "Ni", "Ni", "Ni", "W", "W", "W", "Ni", "Ni", "Ni", "Ni", "Ni", "Ni", "Ni", "Ni", "Ni", "Ni", "Ni", "Ni", "W", "W", "W", "Ni", "Ni", "Ni", "Ni", "Ni", "Ni", "Ni", "Ni", "Ni", "Ni", "Ni", "Ni", "W", "W", "W", "Ni", "Ni", "Ni", "Ni", "Ni", "Ni"], "cartesian_positions_angstrom": [[-1.804, 2.403, -15.308], [-8.622, -0.822, -15.312], [-10.705, 0.591, -15.311], [-4.322, -1.206, -15.296], [-10.905, -1.912, -15.329], [-4.056, 1.287, -15.319], [-6.592, -2.256, -15.291], [-12.96, -0.466, -15.277], [-6.075, 2.756, -15.262], [-8.339, 1.679, -15.269], [-2.008, -0.12, -15.263], [-11.18, -4.4, -15.245], [-8.89, -3.317, -15.271], [-3.809, 3.823, -15.253], [-6.336, 0.21, -15.223], [-9.904, 1.77, -13.422], [-12.375, -1.878, -13.368], [-3.474, 0.021, -13.31], [-10.092, -0.759, -13.288], [-7.568, 2.801, -13.208], [-3.241, 2.448, -13.246], [-5.51, 1.421, -13.258], [-12.139, 0.67, -13.249], [-14.384, -0.363, -13.206], [-1.209, 1.045, -13.199], [-8.108, -2.233, -13.21], [-7.838, 0.356, -13.179], [-10.347, -3.268, -13.214], [-5.308, 3.942, -13.137], [-5.802, -1.126, -13.136], [-3.929, -1.128, -11.568], [-11.518, -0.961, -11.569], [-7.517, -1.027, -11.517], [-3.794, 3.995, -11.452], [-8.848, 1.784, -11.383], [-13.203, -2.62, -11.279], [-9.547, -3.906, -9.672], [-5.735, 1.433, -9.629], [-1.886, 1.372, -9.597], [-15.172, 0.113, -9.479], [-3.862, 0.158, -9.441], [-9.486, 1.239, -9.325], [-11.564, 0.133, -9.381], [-7.47, 0.03, -9.26], [-9.563, -2.75, -7.7], [-5.694, 2.671, -7.7], [-1.918, 2.689, -7.661], [-9.46, 2.734, -7.537], [-3.775, -1.317, -7.635], [-3.808, 4.053, -7.646], [-11.446, -1.353, -7.616], [-7.612, -1.432, -7.536], [-1.902, 1.356, -5.726], [-9.535, -4.033, -5.721], [-9.516, 1.327, -5.683], [-5.711, 1.367, -5.728], [-11.448, 0.0, -5.719], [-7.599, 0.006, -5.698], [-3.806, 0.014, -5.715], [-11.429, -5.395, -5.73], [-11.43, -1.347, -3.81], [-7.62, -1.347, -3.81], [-3.81, -1.347, -3.81], [-3.81, 4.041, -3.81], [-9.525, 2.694, -3.81], [-5.715, 2.694, -3.81], [-1.905, 2.694, -3.81], [-9.525, -2.694, -3.81], [-9.525, 1.347, -1.905], [-5.715, 1.347, -1.905], [-1.905, 1.347, -1.905], [-9.525, -4.041, -1.905], [-3.81, 0.0, -1.905], [-11.43, -5.388, -1.905], [-11.43, 0.0, -1.905], [-7.62, 0.0, -1.905], [-3.81, -1.347, 0.0], [-3.81, 4.041, 0.0], [-11.43, -1.347, 0.0], [-7.62, -1.347, 0.0], [-13.335, -2.694, 0.0], [-9.525, -2.694, 0.0], [-9.525, 2.694, 0.0], [-5.715, 2.694, 0.0], [-1.905, 1.347, 1.905], [-9.525, -4.041, 1.905], [-9.525, 1.347, 1.905], [-5.715, 1.347, 1.905], [-11.43, 0.0, 1.905], [-7.62, 0.0, 1.905], [-3.81, 0.0, 1.905], [-11.43, -5.388, 1.905], [-11.43, -1.347, 3.81], [-7.62, -1.347, 3.81], [-3.81, -1.347, 3.81], [-3.81, 4.041, 3.81], [-5.715, -2.694, 3.81], [-5.715, 2.694, 3.81], [-13.335, -2.694, 3.81], [-9.525, -2.694, 3.81], [-9.524, 1.37, 5.733], [-5.721, 1.346, 5.715], [-1.891, 1.323, 5.715], [-9.532, -4.044, 5.697], [-3.816, -0.008, 5.724], [-3.797, 5.363, 5.725], [-11.421, 0.018, 5.699], [-7.633, 0.001, 5.716], [-3.778, 3.966, 7.623], [-7.625, -1.338, 7.635], [-11.447, -1.312, 7.627], [-3.812, -1.325, 7.661], [-9.544, -2.629, 7.536], [-5.737, 2.706, 7.602], [-1.853, 2.649, 7.619], [-9.524, 2.664, 7.699], [-11.356, 0.188, 9.409], [-7.757, 0.098, 9.452], [-9.582, -4.026, 9.389], [-3.756, 5.237, 9.546], [-5.753, 1.333, 9.491], [-3.834, 0.014, 9.577], [-1.828, 1.25, 9.514], [-9.531, 1.494, 9.655], [-9.405, -3.044, 11.422], [-12.575, -3.196, 11.471], [-5.965, 2.325, 11.524], [-3.882, 3.926, 11.597], [-11.597, -0.809, 11.571], [-4.093, -1.256, 11.605], [-7.622, -1.014, 11.66], [-5.844, -1.196, 13.273], [-10.177, -0.894, 13.316], [-3.555, -0.087, 13.359], [-7.61, 2.722, 13.34], [-14.514, -0.447, 13.396], [-8.168, -2.325, 13.349], [-7.884, 0.289, 13.369], [-9.948, 1.646, 13.4], [-3.342, 2.381, 13.456], [-12.481, -1.932, 13.44], [-12.248, 0.594, 13.451], [-5.346, 3.842, 13.417], [-1.317, 0.925, 13.453], [-10.48, -3.396, 13.452], [-5.594, 1.275, 13.566], [-9.124, 2.853, 15.366], [-2.545, 3.552, 15.446], [-9.396, 0.307, 15.409], [-7.14, 1.392, 15.426], [-11.67, -0.745, 15.448], [-9.661, -2.196, 15.438], [-2.801, 1.013, 15.454], [-11.429, 1.787, 15.44], [-7.34, -1.118, 15.416], [-5.079, -0.07, 15.44], [-4.575, 4.985, 15.473], [-13.717, 0.648, 15.466], [-6.852, 3.901, 15.461], [-4.801, 2.473, 15.476], [-11.937, -3.285, 15.481], [-13.156, -0.67, 17.513], [-6.81, -2.453, 17.49], [-4.276, 1.129, 17.507], [-1.992, 2.198, 17.522], [-10.871, 0.416, 17.496], [-4.534, -1.39, 17.502], [-9.093, -3.531, 17.517], [-6.563, 0.054, 17.502], [-4.01, 3.654, 17.542], [-11.38, -4.611, 17.538], [-8.843, -1.013, 17.489], [-6.307, 2.571, 17.496], [-11.125, -2.086, 17.513], [-8.598, 1.512, 17.481], [-2.244, -0.297, 17.514], [-10.325, -0.916, 19.563], [-7.79, 2.673, 19.553], [-1.434, 0.869, 19.566], [-10.573, -3.447, 19.578], [-8.045, 0.15, 19.554], [-5.501, 3.737, 19.578], [-10.067, 1.608, 19.568], [-3.719, -0.197, 19.567], [-12.606, -1.998, 19.584], [-12.343, 0.525, 19.584], [-6.003, -1.266, 19.578], [-3.462, 2.323, 19.593], [-8.283, -2.335, 19.563], [-5.753, 1.256, 19.562], [-14.628, -0.545, 19.592], [-7.487, -1.178, 21.628], [-4.951, 2.425, 21.647], [-13.821, 0.621, 21.651], [-11.542, 1.692, 21.653], [-5.192, -0.094, 21.623], [-2.643, 3.479, 21.664], [-7.244, 1.339, 21.602], [-4.688, 4.932, 21.628], [-9.765, -2.258, 21.616], [-9.515, 0.272, 21.637], [-6.985, 3.864, 21.642], [-12.055, -3.334, 21.638], [-9.268, 2.796, 21.648], [-2.901, 0.997, 21.63], [-11.795, -0.804, 21.646]]}}, {"contact_face": "(110)", "contact_strains_percent": [2.2, -5.2], "area_angstrom2": 41.1, "formula": "Ni46S29W9Zn26", "electron_barrier_eV": 1.17, "hole_barrier_eV": 2.19, "interface_energy_J_per_m2": 1.16, "rough_electron_barriers_at_the_semiconductors_upper_and_lower_faces_from_the_field_in_its_middle_eV": [1.03, 1.31], "k_mesh": [4, 4, 1], "largest_force_eV_per_angstrom": 0.087, "relaxation_settled": true, "thickest_mixed_layer_angstrom": 0.0, "contact_atoms": 55, "contact_atoms_over_3.6_angstrom_from_the_semiconductors": 33, "structure_from_the_learned_potential": {"lattice_angstrom": [[3.81, 5.388, 0.0], [-3.81, 5.388, 0.0], [-1.778, 1.089, 41.243]], "species": ["W", "W", "W", "Ni", "Ni", "Ni", "Ni", "Ni", "Ni", "Ni", "Ni", "Ni", "Ni", "Ni", "S", "Ni", "S", "S", "S", "S", "Zn", "Zn", "Zn", "Zn", "S", "S", "S", "S", "Zn", "Zn", "S", "S", "Zn", "Zn", "S", "S", "Zn", "Zn", "S", "S", "Zn", "Zn", "S", "S", "Zn", "Zn", "S", "S", "Zn", "Zn", "S", "S", "Zn", "Zn", "S", "S", "Zn", "Zn", "Zn", "Zn", "S", "S", "S", "Zn", "Zn", "S", "Zn", "S", "S", "Zn", "Ni", "Ni", "Ni", "Ni", "Ni", "Ni", "Ni", "Ni", "Ni", "Ni", "W", "W", "W", "Ni", "Ni", "Ni", "Ni", "Ni", "Ni", "Ni", "Ni", "Ni", "Ni", "Ni", "Ni", "W", "W", "W", "Ni", "Ni", "Ni", "Ni", "Ni", "Ni", "Ni", "Ni", "Ni", "Ni", "Ni", "Ni"], "cartesian_positions_angstrom": [[-0.006, 8.957, -15.889], [-0.005, 5.363, -15.886], [0.003, 1.772, -15.867], [1.496, 3.579, -15.033], [-2.312, 5.351, -15.033], [1.508, 7.161, -15.006], [-0.855, 7.16, -14.308], [2.981, 5.371, -14.25], [-0.824, 3.558, -14.243], [0.688, 8.937, -13.428], [0.681, 5.386, -13.416], [0.654, 1.768, -13.377], [2.182, 3.572, -12.568], [-1.618, 5.362, -12.548], [-0.122, 7.179, -12.313], [2.164, 7.167, -12.318], [-0.047, 10.703, -12.229], [-0.06, 3.605, -12.213], [1.92, 6.811, -9.704], [-1.923, 6.828, -9.589], [-0.005, 5.737, -9.149], [0.001, 0.293, -9.174], [1.914, 8.089, -7.726], [-1.914, 8.067, -7.647], [0.006, 4.054, -7.614], [-0.005, 9.419, -7.614], [-1.906, 6.74, -5.717], [1.908, 6.762, -5.766], [-3.813, 5.396, -5.694], [0.005, 5.402, -5.687], [0.0, 9.429, -3.81], [0.0, 4.041, -3.81], [1.905, 2.694, -3.81], [1.905, 8.082, -3.81], [-1.905, 6.735, -1.905], [1.905, 6.735, -1.905], [0.0, 0.0, -1.905], [0.0, 5.388, -1.905], [0.0, 9.429, 0.0], [0.0, 4.041, 0.0], [-1.905, 8.082, 0.0], [-1.905, 2.694, 0.0], [-1.905, 6.735, 1.905], [1.905, 6.735, 1.905], [-3.81, 5.388, 1.905], [0.0, 5.388, 1.905], [0.0, 9.429, 3.81], [0.0, 4.041, 3.81], [1.905, 2.694, 3.81], [-1.905, 2.694, 3.81], [-1.899, 6.745, 5.73], [1.909, 6.721, 5.712], [-3.797, 5.384, 5.715], [-0.002, 5.389, 5.698], [-0.011, 4.024, 7.597], [0.031, 9.439, 7.65], [-1.887, 8.107, 7.619], [1.907, 8.05, 7.617], [-0.049, 5.382, 9.474], [0.064, 10.797, 9.554], [1.898, 6.645, 9.507], [-1.877, 6.799, 9.57], [-0.07, 3.97, 11.321], [-1.821, 8.291, 11.344], [1.878, 7.948, 11.383], [0.138, 9.502, 11.487], [-0.763, 4.48, 13.463], [2.132, 6.642, 13.504], [-1.75, 7.997, 13.726], [0.194, 10.002, 13.891], [0.071, 6.63, 14.059], [1.548, 4.645, 14.725], [1.706, 8.322, 14.866], [-2.18, 6.313, 14.897], [3.118, 6.426, 15.589], [-0.704, 8.304, 15.668], [-0.645, 4.662, 15.788], [0.795, 2.825, 16.424], [-2.998, 4.652, 16.432], [0.812, 6.484, 16.436], [2.278, 4.667, 17.24], [-1.484, 2.868, 17.293], [-1.485, 6.447, 17.315], [-0.004, 1.048, 18.038], [-0.003, 8.27, 18.061], [0.018, 4.657, 18.142], [1.487, 2.854, 18.892], [-2.32, 4.66, 18.904], [1.488, 6.464, 18.894], [-0.811, 6.459, 19.71], [-0.813, 2.858, 19.705], [2.98, 4.659, 19.673], [-3.146, 6.448, 20.486], [0.666, 8.256, 20.492], [0.67, 4.657, 20.511], [-1.638, 4.658, 21.329], [2.17, 6.455, 21.322], [-1.64, 8.249, 21.323], [-0.135, 6.456, 22.162], [-0.138, 2.86, 22.153], [-0.138, 10.044, 22.148], [-2.465, 6.452, 22.952], [1.348, 8.25, 22.961], [1.347, 4.657, 22.956], [-0.961, 4.659, 23.758], [2.848, 6.45, 23.755], [-0.96, 8.248, 23.761], [-3.282, 4.651, 24.58], [0.528, 6.458, 24.58], [0.521, 2.859, 24.553]]}, "structure_relaxed_in_r2scan": {"lattice_angstrom": [[3.81, 5.388, 0.0], [-3.81, 5.388, 0.0], [-1.84, 1.098, 41.281]], "species": ["W", "W", "W", "Ni", "Ni", "Ni", "Ni", "Ni", "Ni", "Ni", "Ni", "Ni", "Ni", "Ni", "S", "Ni", "S", "S", "S", "S", "Zn", "Zn", "Zn", "Zn", "S", "S", "S", "S", "Zn", "Zn", "S", "S", "Zn", "Zn", "S", "S", "Zn", "Zn", "S", "S", "Zn", "Zn", "S", "S", "Zn", "Zn", "S", "S", "Zn", "Zn", "S", "S", "Zn", "Zn", "S", "S", "Zn", "Zn", "Zn", "Zn", "S", "S", "S", "Zn", "Zn", "S", "Zn", "S", "S", "Zn", "Ni", "Ni", "Ni", "Ni", "Ni", "Ni", "Ni", "Ni", "Ni", "Ni", "W", "W", "W", "Ni", "Ni", "Ni", "Ni", "Ni", "Ni", "Ni", "Ni", "Ni", "Ni", "Ni", "Ni", "W", "W", "W", "Ni", "Ni", "Ni", "Ni", "Ni", "Ni", "Ni", "Ni", "Ni", "Ni", "Ni", "Ni"], "cartesian_positions_angstrom": [[0.017, 8.953, -15.929], [0.016, 5.365, -15.928], [0.021, 1.77, -15.91], [1.513, 3.574, -15.029], [-2.296, 5.353, -15.028], [1.526, 7.162, -15.0], [-0.847, 7.159, -14.334], [2.996, 5.364, -14.277], [-0.808, 3.564, -14.273], [0.69, 8.936, -13.452], [0.685, 5.384, -13.451], [0.661, 1.766, -13.414], [2.176, 3.572, -12.583], [-1.624, 5.353, -12.578], [-0.143, 7.173, -12.311], [2.181, 7.163, -12.439], [-0.074, 10.695, -12.211], [-0.079, 3.605, -12.202], [1.901, 6.821, -9.657], [-1.929, 6.819, -9.542], [-0.01, 5.715, -9.155], [-0.017, 0.265, -9.23], [1.903, 8.085, -7.706], [-1.917, 8.073, -7.631], [-0.002, 4.045, -7.601], [-0.012, 9.421, -7.615], [-1.91, 6.741, -5.7], [1.905, 6.757, -5.742], [-3.815, 5.392, -5.708], [0.001, 5.401, -5.694], [0.0, 9.429, -3.81], [0.0, 4.041, -3.81], [1.905, 2.694, -3.81], [1.905, 8.082, -3.81], [-1.905, 6.735, -1.905], [1.905, 6.735, -1.905], [0.0, 0.0, -1.905], [0.0, 5.388, -1.905], [0.0, 9.429, 0.0], [0.0, 4.041, 0.0], [-1.905, 8.082, 0.0], [-1.905, 2.694, 0.0], [-1.905, 6.735, 1.905], [1.905, 6.735, 1.905], [-3.81, 5.388, 1.905], [0.0, 5.388, 1.905], [0.0, 9.429, 3.81], [0.0, 4.041, 3.81], [1.905, 2.694, 3.81], [-1.905, 2.694, 3.81], [-1.902, 6.746, 5.73], [1.904, 6.721, 5.711], [-3.801, 5.382, 5.721], [-0.008, 5.384, 5.706], [-0.022, 4.019, 7.596], [0.022, 9.438, 7.645], [-1.896, 8.104, 7.63], [1.895, 8.046, 7.625], [-0.071, 5.366, 9.484], [0.052, 10.792, 9.555], [1.877, 6.631, 9.497], [-1.89, 6.795, 9.572], [-0.102, 3.931, 11.3], [-1.841, 8.281, 11.37], [1.848, 7.912, 11.401], [0.123, 9.489, 11.471], [-0.702, 4.499, 13.452], [2.137, 6.619, 13.519], [-1.772, 8.025, 13.763], [0.234, 10.0, 13.879], [0.079, 6.678, 14.006], [1.578, 4.655, 14.698], [1.761, 8.333, 14.831], [-2.142, 6.306, 14.872], [3.134, 6.417, 15.572], [-0.668, 8.311, 15.66], [-0.604, 4.676, 15.782], [0.824, 2.816, 16.374], [-2.968, 4.658, 16.413], [0.844, 6.504, 16.392], [2.304, 4.668, 17.249], [-1.451, 2.885, 17.287], [-1.457, 6.447, 17.332], [-0.001, 1.056, 18.009], [0.008, 8.276, 18.042], [0.033, 4.665, 18.134], [1.496, 2.857, 18.868], [-2.31, 4.666, 18.884], [1.503, 6.474, 18.872], [-0.805, 6.468, 19.714], [-0.811, 2.865, 19.702], [2.978, 4.667, 19.677], [-3.145, 6.456, 20.483], [0.67, 8.266, 20.495], [0.668, 4.663, 20.515], [-1.644, 4.666, 21.336], [2.164, 6.46, 21.325], [-1.645, 8.257, 21.326], [-0.146, 6.465, 22.162], [-0.148, 2.868, 22.149], [-0.151, 10.051, 22.148], [-2.481, 6.46, 22.947], [1.338, 8.258, 22.957], [1.332, 4.664, 22.955], [-0.981, 4.668, 23.782], [2.829, 6.457, 23.78], [-0.977, 8.257, 23.783], [-3.304, 4.661, 24.6], [0.505, 6.464, 24.601], [0.495, 2.868, 24.572]]}}], "notes_on_the_results": {"notes": ["in cells 1, 2, 3 and 4 the two interfaces together are rich in the semiconductor's anions, as the search could choose among a face's endings and add atoms; a real contact with fewer to draw on could have another barrier", "the chemical potentials given are in the middle of the range that the two crystals allow; the search could add or remove atoms at those, as if from a reservoir, and the interface energy includes what that gained; had the two crystals been their only source, with pure elements left over, the same cells would give about 2.0 J/m², or less if those elements reacted in turn", "the calculated gap is 0.2 to 0.4 eV narrower than the measured one"]}, "run_times": ["structure search with the learned potential PET-MAD, 8 runs (110 to 223 atoms): 744 to 1,344 s each on 16 vCPUs (AMD EPYC, Intel Xeon).", "r²SCAN relaxation in our DFT code, 4 runs (110 to 223 atoms): 135 to 805 s each on 16 vCPUs (AMD EPYC).", "r²SCAN single point in our DFT code (223 atoms): 489 s on 60 vCPUs (AMD EPYC).", "r²SCAN single point in our DFT code, 2 runs (205 to 206 atoms): 168 to 192 s each on 60 vCPUs (AMD EPYC).", "r²SCAN single point in our DFT code (110 atoms): 155 s on 16 vCPUs (AMD EPYC)."]}